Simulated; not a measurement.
{"formula": "WO3", "space_group": "P2_1/c", "property": "point defect", "of": {"defect": "O vacancy", "site": ["O", "4e", 0.2238, 0.0355, 0.5055]}, "method": {"name": "r²SCAN supercell at one k-point, searched from several starting structures in PBEsol, corrected for its size, and set against HSE06's band edges, with the energies of the states that are stable or nearly so from a larger supercell of 128 atoms", "program": "VASP 6.6.1, with our DFT code for the band edges and the permittivity, and pydefect 0.10.1 for the correction", "known_error": "Seven anion vacancies' levels were 0.6 eV from measured ones on average; formation energies were 0.5 eV off for Schottky and Frenkel pairs, nearly all in halides, and a like calculation of neutral oxygen vacancies was 0.8 eV off; those tests had no larger supercell."}, "notes": ["An element's sites are numbered in the order in which the structure lists them. In such a compound of W, HSE06's gap may be too wide as well as too narrow, and the levels' depths err with it. The edges' error also passes into the formation energies of charged states, and of those with a shallow or localised carrier.", "The remaining notes are on the crystal's structure and ground state.", "The gap in r²SCAN is typically 20 to 30% too narrow, by our tests."], "caution": "Some of these results are doubtful; see the notes after them.", "values": {"host_band_gap_eV": 2.9, "stable_charges": [2, 1, 0], "further_charges_may_be_stable": true, "transition_levels": [{"charges": "+2/+1", "above_valence_band_eV": 2.88, "below_conduction_band_eV": 0.02, "kind": "shallow donor"}, {"charges": "+1/0", "above_valence_band_eV": 2.9, "below_conduction_band_eV": 0.0, "kind": "shallow donor"}], "formation_energy_with_fermi_level_at_valence_band_top_eV": {"+2": -4.13, "+1": -1.24, "0": 1.66}, "formation_energy_with_fermi_level_in_mid_gap_eV": -1.22, "growth_for_these_energies": {"favours_the_defect": "most", "chemical_potentials_from_elements_at_0_K_eV": {"O": -2.29}, "in_equilibrium_with": ["solid W₉O₂₆ (structure by analogy)"]}, "opposite_growth": {"chemical_potentials_from_elements_at_0_K_eV": {"O": -1.1}, "in_equilibrium_with": ["O₂ gas at 1000 K and 1 bar"], "adds_to_formation_energy_eV": 1.19}}, "structure": {"cell": {"a": 7.341, "b": 7.554, "c": 10.603, "beta": 133.12}, "sites": [["W", "4e", 0.0331, 0.0301, 0.2807], ["W", "4e", 0.4688, 0.5255, 0.7168], ["O", "4e", 0.0229, 0.2406, 0.7353], ["O", "4e", 0.2134, 0.0106, 0.9951], ["O", "4e", 0.2238, 0.0355, 0.5055], ["O", "4e", 0.2787, 0.5339, 0.2787], ["O", "4e", 0.2801, 0.5336, 0.7807], ["O", "4e", 0.5026, 0.7405, 0.2206]], "relaxed_in": "r²SCAN", "starting_structure": "a measured one from the Crystallography Open Database"}, "ground_state": {"method": "r²SCAN", "program": "our DFT code", "energy_above_hull_meV_per_atom": 0, "magnetic_order": "none"}, "notes_on_the_results": {"notes": ["Charges from +2 to 0 were calculated, in a supercell of 64 atoms whose images lie 10.5 Å apart. There, at one mean-value k-point, away from Γ, VASP relaxed 19 defect structures with PBEsol, and then, with r²SCAN, the best at each charge that the defect held. A relaxation stops, often at its first step in the second functional, once it is predicted to gain under 4 meV more in the first or 8 meV in the second, and that gain is counted. One that runs out of steps may have up to 50 meV left. The size correction (after Kumagai and Oba) uses a static permittivity of 11 to over 200 by axis. Each of three sites of O had its own search through the charges. The numbers here are for the site O3, on which the defect costs least in r²SCAN, to within 0.1 eV, in mid-gap. Of the six sites that O has, only three were calculated.", "Aligned by the mean electrostatic potential, HSE06's valence-band top lies 0.67 eV below r²SCAN's, and its conduction-band bottom 0.30 eV above r²SCAN's, whose gap is 1.93 eV with the supercell's settings. These values leave out spin–orbit coupling, which narrows the ground state's gap by 0.08 eV. Unless it is said below, a deep level stays put while those edges move, so its depth changes by that edge's shift.", "With r²SCAN, VASP also relaxed the states that are stable or nearly so in a larger supercell, of 128 atoms whose images lie 13.0 Å apart, and corrected them likewise. That changed their energies by +0.17 eV at +2. The results include those changes, while the structures and any other state's energy are the first cell's. Counting from the valence-band top, the first cell alone gave (+2/+1) shallow, about 0.017 eV from the conduction-band bottom by a hydrogen-like model; (+1/0) shallow, under 0.01 eV from the conduction-band bottom by a hydrogen-like model. A still larger cell might move the formation energy by up to as much again, either way.", "The level (+2/+1) is shallow: no deeper state of its electron was found by a search that began in PBEsol, and a hydrogen-like model with a calculated band mass of 0.44 free-electron masses binds it by roughly 0.017 eV. The level (+1/0) is shallow: no deeper state of its electron was found by a search that began in PBEsol, and a hydrogen-like model with a calculated band mass of 0.44 free-electron masses binds it by under 0.01 eV.", "At a charge of +2, its nearest W (at first 1.76 Å away) moves about 0.55 Å outwards.", "No run was made at a negative charge, since the search stops where PBEsol shows no level of the defect's own for more electrons, so such a state isn't ruled out.", "The levels on the other sites are only for information, and are from r²SCAN's energies in the first supercell, counted from HSE06's valence-band top. On O1 it costs 0.26 eV more in mid-gap, and has (+2/+1) at 2.74 eV; (+1/0) not settled. On O5 it costs 0.94 eV more in mid-gap, and has (+2/+1) shallow, about 0.017 eV from the conduction-band bottom by a hydrogen-like model; (+1/0) shallow, under 0.01 eV from the conduction-band bottom by a hydrogen-like model. So a lower state on another site may have been missed.", "O₂ is taken as no richer than at 1000 K and 1 bar, and all else is at 0 K. With the Fermi level less than 2.06 eV above the valence-band top its energy is below zero, so it would form until it had pushed the Fermi level back."]}, "run_times": {"this_property": ["Our DFT code, HSE06 single point with band energies (32 atoms, 3×3×3 k-mesh, bands at 6 k-points): 4.5 min on 16 vCPUs (AMD EPYC).", "Our DFT code, r²SCAN single point with band energies (32 atoms, 54 k-points, bands at 4 k-points): 7 s on 16 vCPUs (AMD EPYC).", "Our DFT code, r²SCAN DFPT Γ-point phonons, permittivity and Born charges with their ground state (32 atoms, 36 k-points, 36-point k-mesh for the density and further k-points of its own for the field's response): 10 s on one H100 GPU.", "Our DFT code, r²SCAN DFPT Γ-point phonons with their ground state (32 atoms, 128 k-points): 2.9 min on 16 vCPUs (AMD EPYC).", "pydefect, finite-size charge corrections, 23 runs: 2 to 4 s each on 4 vCPUs (AMD EPYC), summing to 61 s.", "Its runs, timed or not, include those on the perfect crystal, and any on an element, but not those behind its hull of competing phases."]}}